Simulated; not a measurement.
{"formula": "ScMg2Ru", "space_group": "Immm", "property": "plasma frequency and Fermi velocity", "method": {"name": "r²SCAN", "program": "The DFT code and BoltzTraP2 26.3.1", "known_error": "In our tests on 28 metals, its plasma frequencies missed the measured ones by 13% in the median and were mostly too high, most of all in the magnets Fe and FeSn, at 1.7 and 2.6 times the measured."}, "notes": ["BoltzTraP2 interpolated the bands from 454 irreducible k-points. The sums over the Fermi surface are at 300 K, without spin–orbit coupling. The plasma frequency is Drude's, unscreened. All electrons are taken to have one mean free path λ, which isn't calculated. Correlations that make electrons heavier are left out."], "structure": {"cell": {"a": 3.352, "b": 4.474, "c": 9.795}, "sites": [["Sc", "2a", 0, 0, 0], ["Mg", "4j", 0.5, 0, 0.2796], ["Ru", "2c", 0.5, 0.5, 0]], "relaxed_in": "r²SCAN", "starting_structure": "a calculated one from the Alexandria database"}, "values": {"plasma_frequency_eV": 3.89, "rms_fermi_velocity_1e5_m_per_s": 5.34, "resistivity_times_mean_free_path_1e-16_ohm_m2": 18.3, "lowest_plasma_frequency_eV": 2.89, "highest_plasma_frequency_eV": 4.52, "resistivity_times_mean_free_path_along_best_axis_1e-16_ohm_m2": 15.4, "resistivity_times_mean_free_path_along_worst_axis_1e-16_ohm_m2": 27.2}, "ground_state": {"method": "r²SCAN", "program": "dft", "energy_above_hull_meV_per_atom": 79, "magnetic_order": "none"}, "notes_on_the_results": {"notes": ["The plasma frequency is 4.52 eV along b, 4.08 along c and 2.89 along a, with a root mean square of 3.89. On their own k-mesh, these sums have 0.37 states per eV and atom at the Fermi level.", "The resistivity times λ is 15.4 × 10⁻¹⁶ Ω m² along c, 16.0 along b and 27.2 along a, with a harmonic mean of 18.3."]}, "run_times": {"this_property": ["r²SCAN single point with band energies, 3 runs (4 atoms, 576 k-points): from 15 s (bands at 192 k-points) to 20 s (bands at 320 k-points) on 4 vCPUs (Intel Xeon), summing to 54 s.", "BoltzTraP2, band interpolation and Boltzmann transport, 2 runs (4 atoms, 3 bands): 5 s (192 irreducible k-points) and 5 s (454 irreducible k-points) on 4 vCPUs (AMD EPYC).", "Together these used 4.3 vCPU-minutes."]}}